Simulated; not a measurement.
{"formula": "SrFeRhSi2", "space_group": "I-4m2", "property": "plasma frequency and Fermi velocity", "method": {"name": "r²SCAN", "program": "The DFT code and BoltzTraP2 26.3.1", "known_error": "In our tests on 28 metals, its plasma frequencies missed the measured ones by 13% in the median and were mostly too high, most of all in the magnets Fe and FeSn, at 1.7 and 2.6 times the measured."}, "notes": ["BoltzTraP2 interpolated the bands from 314 irreducible k-points. The sums over the Fermi surface are at 300 K, without spin–orbit coupling, averaged over magnetic domains. The plasma frequency is Drude's, unscreened. All electrons are taken to have one mean free path λ, which isn't calculated. Correlations that make electrons heavier are left out.", "These are the figures of the magnetic order that is given, and can change much with that order.", "The remaining notes are on the crystal's structure and ground state.", "r²SCAN puts the magnetic metals Cr, Fe and Co too low in energy beside many of their compounds, so one that has been made can seem unstable, most of all where that element is among its competing phases.", "r²SCAN can give a metal moments that are too large, or that the real one lacks, and can choose the wrong order."], "caution": "The crystal's structure or ground state is in some doubt; see the notes after the results.", "values": {"plasma_frequency_eV": 2.24, "rms_fermi_velocity_1e5_m_per_s": 2.98, "resistivity_times_mean_free_path_1e-16_ohm_m2": 30.4, "lowest_plasma_frequency_eV": 1.89, "highest_plasma_frequency_eV": 2.4, "resistivity_times_mean_free_path_along_best_axis_1e-16_ohm_m2": 26.7, "resistivity_times_mean_free_path_along_worst_axis_1e-16_ohm_m2": 42.1}, "structure": {"cell": {"a": 4.099, "c": 10.509}, "sites": [["Sr", "2a", 0, 0, 0], ["Fe", "2c", 0, 0.5, 0.25], ["Rh", "2d", 0, 0.5, 0.75], ["Si", "4e", 0, 0, 0.362]], "relaxed_in": "r²SCAN", "starting_structure": "a calculated one, made by putting other elements into a structure from the Materials Project or the Crystallography Open Database and relaxing it with the learned potential PET-OMat"}, "ground_state": {"method": "r²SCAN", "program": "dft", "energy_above_hull_meV_per_atom": 70, "magnetic_order": "antiferromagnetic"}, "notes_on_the_results": {"notes": ["The plasma frequency is 2.40 eV in the ab plane and 1.89 along c, with a root mean square of 2.24. On their own k-mesh, these sums have 0.38 states per eV and atom at the Fermi level.", "The resistivity times λ is 26.7 × 10⁻¹⁶ Ω m² in the ab plane and 42.1 along c, with a harmonic mean of 30.4.", "The remaining notes are on the crystal's structure and ground state.", "In its magnetic order, a distortion strains the crystal by up to 0.6% and shifts atoms by up to 0.02 Å, which is averaged out in the structure that is given."]}, "run_times": {"this_property": ["r²SCAN single point with band energies, 3 runs (10 atoms, 540 k-points, spin-polarised): from 40 s (bands at 134 k-points) to 70 s (bands at 320 k-points) on 16 vCPUs (AMD EPYC), summing to 2.8 min.", "BoltzTraP2, band interpolation and Boltzmann transport, 2 runs (10 atoms): 4 s (10 bands, 134 irreducible k-points) and 4 s (12 bands, 314 irreducible k-points) on 4 vCPUs (AMD EPYC).", "Together these used 45 vCPU-minutes."]}}